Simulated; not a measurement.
{"formula": "KNaGeO3", "space_group": "Pna2_1", "property": "lattice thermal conductivity", "of": {"temperature_K": 300}, "method": {"name": "the phonons' Boltzmann equation with three-phonon, four-phonon and isotope scattering, and wave-like tunnelling between branches, on forces from r²SCAN", "program": "The DFT code, phono3py 4.13 and FourPhonon 1.3, with our own scripts for the force constants", "known_error": "In our test of r²SCAN near 300 K on 7 crystals with such strongly damped phonons, it was typically a factor of 1.4 from the measured value, and mostly too low."}, "notes": ["The crystal is taken as perfectly ordered, and any mixing of its elements on one kind of site, as in a solid solution, would usually lower the conductivity, and greatly if their masses differ widely.", "The conductivity is a mean over directions, for the perfect lattice as it is at 0 K, whether or not that survives to this temperature.", "The force constants were fitted to the forces in 70 randomly displaced supercells, with Born charges found by perturbation theory with r²SCAN.", "The strongest bonds set the cubic forces' share, which says little of a loosely held atom.", "The carriers' medians are weighted by the heat that each mode carries, and that of the free path needn't be the product of the other two. These medians follow whichever modes still carry the heat, so more scattering can raise them.", "Branches are counted from the lowest at each wavevector.", "The phonons' mesh has 315 wavevectors, and a listed mode's share of the heat is that of all its equivalent wavevectors together. The modes nearest Γ also stand for the longer waves that the mesh misses, so their shares, and those of the lowest frequencies, depend on the mesh. The four-phonon rates are sampled at random, so the lifetime and share of a mode that is scattered mostly that way can be far off.", "Tunnelling between branches is in the conductivity, and is left out of the shares of the heat and of the medians.", "An element's sites are numbered in the order in which the structure lists them.", "Wavevectors q are in the reciprocal axes of the conventional cell.", "The remaining notes are on the crystal's structure and ground state.", "The gap in r²SCAN is typically 20 to 30% too narrow, by our tests."], "caution": "Some of these results are doubtful; see the notes after them.", "values": {"conductivity_W_per_m_K": 1.5, "conductivity_by_axis_W_per_m_K": {"a": 1.6, "b": 1.4, "c": 1.7}, "isotopically_pure_conductivity_W_per_m_K": 1.6, "conductivity_in_100_nm_grains_W_per_m_K": 1.4, "conductivity_by_axis_within_one_100_nm_grain_W_per_m_K": {"a": 1.4, "b": 1.2, "c": 1.5}, "frequency_below_which_heat_is_carried_in_100_nm_grains_cm-1": {"50%": 57, "90%": 358}, "percent_of_heat_by_the_lowest_three_branches_in_100_nm_grains": 58, "lattice_thermal_diffusivity_mm2_per_s": 0.68, "isochoric_heat_capacity_MJ_per_m3_K": 2.28, "heat_carriers": {"median_free_path_nm": 10, "median_speed_km_per_s": 2.5, "median_lifetime_ps": 3.6, "percent_of_heat_capacity_that_carries_half_the_heat": 0.84}, "frequency_below_which_heat_is_carried_cm-1": {"50%": 52, "90%": 317}, "percent_of_heat_by_frequency_cm-1": {"0 to 100": 76, "100 to 200": 11, "200 to 300": 2, "300 to 400": 4, "400 to 500": 2, "500 to 600": 2, "over 600": 3}, "percent_of_heat_by_branch": {"1": 20, "2": 22, "3": 21, "4": 5, "5": 4, "6": 2, "7 to 72": 27}, "modes_that_carry_the_most_heat": [{"branch": 3, "at": "q = (0, 1/5, 0)", "equivalent_wavevectors": 2, "frequency_cm-1": 35, "speed_km_per_s": 5.3, "lifetime_ps": 13, "percent_of_heat": 3.8}, {"branch": 2, "at": "q = (1/7, 0, 0)", "equivalent_wavevectors": 2, "frequency_cm-1": 24, "speed_km_per_s": 3.4, "lifetime_ps": 20, "percent_of_heat": 2.8}, {"branch": 2, "at": "q = (0, 0, 1/9)", "equivalent_wavevectors": 2, "frequency_cm-1": 27, "speed_km_per_s": 3.3, "lifetime_ps": 17, "percent_of_heat": 2.6}, {"branch": 3, "at": "q = (0, 1/5, 1/9)", "equivalent_wavevectors": 4, "frequency_cm-1": 50, "speed_km_per_s": 4.6, "lifetime_ps": 5.4, "percent_of_heat": 2.5}, {"branch": 3, "at": "q = (1/7, 1/5, 0)", "equivalent_wavevectors": 4, "frequency_cm-1": 44, "speed_km_per_s": 4.6, "lifetime_ps": 5.8, "percent_of_heat": 2.5}, {"branch": 3, "at": "q = (1/7, 1/5, 1/9)", "equivalent_wavevectors": 8, "frequency_cm-1": 59, "speed_km_per_s": 4.1, "lifetime_ps": 3.6, "percent_of_heat": 2.3}, {"branch": 3, "at": "q = (0, 0, 1/9)", "equivalent_wavevectors": 2, "frequency_cm-1": 40, "speed_km_per_s": 4.9, "lifetime_ps": 6.6, "percent_of_heat": 2.3}, {"branch": 1, "at": "q = (0, 1/5, 1/9)", "equivalent_wavevectors": 4, "frequency_cm-1": 30, "speed_km_per_s": 3.0, "lifetime_ps": 11, "percent_of_heat": 2.2}], "heat_capacity_weighted_anharmonic_linewidth_percent_of_frequency": 4.2, "cubic_forces_at_classical_thermal_displacements_percent_of_harmonic": 18, "four_phonon_percent_of_heat_carrying_phonons_scattering": 16, "tunnelling_percent_of_conductivity": 27}, "structure": {"cell": {"a": 6.89, "b": 10.643, "c": 4.765}, "sites": [["K", "4a", 0.1153, 0.2351, 0], ["Na", "4a", 0.1221, 0.9175, 0.0165], ["Ge", "4a", 0.1296, 0.5501, 0.9772], ["O", "4a", 0.0839, 0.531, 0.6031], ["O", "4a", 0.1341, 0.7078, 0.0444], ["O", "4a", 0.1633, 0.9614, 0.5352]], "relaxed_in": "r²SCAN", "starting_structure": "a calculated one from the Materials Project"}, "ground_state": {"method": "r²SCAN", "program": "dft", "energy_above_hull_meV_per_atom": 0, "magnetic_order": "none"}, "notes_on_the_results": {"notes": ["The conductivity would be 17% higher without four-phonon scattering, and unchanged in the relaxation-time approximation.", "Our own correction for the longest sound waves, which phono3py's mesh samples poorly, gives 11% of the conductivity.", "The grains' walls are taken to scatter every phonon. The conductivity in grains includes 0.42 W/(m K) of tunnelling, which was calculated again with the walls' scattering added to the modes' widths. The values by axis within one grain include tunnelling.", "Tunnelling isn't calculated again for the mean values without four-phonon scattering and with one isotope of each element, but is held at 0.41 W/(m K).", "By the fitted force constants, the lowest optical mode at Γ is 55 cm⁻¹, moving the atoms mostly along a, with 40% of its kinetic energy on Ge, 31% on O (16% on O3 and 14% on O1) and 25% on Na; and the lowest mode of the waves that double the cell, at q = (0, 1/2, 0), is 32 cm⁻¹, moving the atoms mostly along a, with 38% of its kinetic energy on Ge, 27% on O (11% on O3), 20% on K and 15% on Na. Under 40 cm⁻¹ the fit can be off by tens of cm⁻¹, and can hide a weak instability. A mode can be low because its atoms are heavy, so these shares needn't show which atom is held most loosely.", "At 300 K its phonons are strongly damped. Heat then also shifts their frequencies, which is left out, and can change the value by a third or more.", "A separate calculation of its harmonic spectrum, by frozen waves, found no imaginary mode at its own wavevectors."]}, "run_times": {"this_property": ["Drawing of randomly displaced supercells: 3 s on 4 vCPUs (AMD EPYC).", "r²SCAN single point, 44 runs: from 10 s (72 atoms, 2 k-points) to 3.4 min (120 atoms, 6 k-points) on 4 vCPUs, summing to 26 min.", "r²SCAN single point, 30 runs: from 9 s (96 atoms, 2 k-points) to 27 s (120 atoms, 2 k-points) on 16 vCPUs, summing to 7.3 min.", "r²SCAN DFPT permittivity and Born charges with their ground state (24 atoms, 36 k-points, further k-points of its own for the field's response): 2.2 min on 4 vCPUs (Intel Xeon Platinum 8375C).", "phono3py and FourPhonon, phonon Boltzmann transport with three-phonon scattering and randomly sampled four-phonon processes, after a fit of force constants to given forces (24 atoms, 315 three-phonon q-points): 6.8 min on 16 vCPUs (AMD EPYC).", "Together these used 5.6 vCPU-hours."]}}